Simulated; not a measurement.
{"step": "the O vacancy + H₂ → 2 H on its cations", "site": "a vacancy of O", "place": "1.3 Å into the amorphous InGaZnO₄ from interface 1, amorphous InGaZnO₄ under amorphous SiO₂", "stack": "amorphous SiO₂ on amorphous InGaZnO₄", "series": ["the reactions of one O vacancy (at O123, a vacancy of O) in a stack of amorphous SiO₂ on amorphous InGaZnO₄, by the reagent", "the step the O vacancy + H₂ → 2 H on its cations, at the O vacancy of amorphous InGaZnO₄ in a stack of amorphous SiO₂ on amorphous InGaZnO₄, by its depth at interface 1, amorphous InGaZnO₄ under amorphous SiO₂"], "model": "The clean cell has 245 atoms and is 11.0 × 11.0 Å in the plane. It repeats 14 Å of amorphous InGaZnO₄ and 12 Å of amorphous SiO₂, with no vacuum. The periodic stack has 14 Å of amorphous InGaZnO₄ and 12 Å of amorphous SiO₂, with two abrupt interfaces and no hydrogen. Both glasses were melted and quenched together, with walls to keep their cations from mixing, on the learned potential NEP89, and then annealed on the learned potential PET-MAD, while a restraint kept the layers from polarising along the normal. This one was chosen from 8 that r²SCAN relaxed, by their energies, gaps, built-in fields and odd coordinations. r²SCAN aged it by keeping whichever of 644 local disturbances lowered it, and relaxed its atoms and its period at a fixed area. The disorder of so small a cell leaves a built-in field of about 0.6 V/nm in the amorphous SiO₂, in r²SCAN. It is one model of many possible local structures.", "method": "Plane-wave PAW DFT in our DFT code, with waves that fade out about a cutoff of 510 eV and end at 561, the one k-point (¼, ¼, ¼) and 0.01 eV of Gaussian smearing. A model of springs sketched routes for this step, with its possible partners and the sides from which they meet. A learned potential followed those, and proposed 2 routes. The meta-GGA r²SCAN took a single point at each one's top, and relaxed the ends of each, with all atoms free in a fixed lattice. It ran a climbing-image nudged elastic band of five inner images on 2 of them, and the one with about the lowest top is given, with a preference for the named bonds and for low ends. The screened hybrid HSE06 then relaxed that route's ends and band again. The values in the double range-separated hybrid HISS are single points on HSE06's structures. The values in r²SCAN+rVV10 and the GGA RPBE are single points on r²SCAN's structures. The periodic images of each stage's fitted dipole are removed by this study's own model of layered dielectrics. Every functional's start, top and end were solved with a search for lower electronic states. This is one step at one site of one model, and another mechanism can be lower. The energies have no vibrations, tunnelling or temperature.", "known_errors": "Against 10 measured activation energies of H₂'s reaction with dangling bonds and of the H's loss, with zero-point terms, HSE06 was 0.35 eV off on average (16% of their size). That missed our marks, but beat predicting no change between like cases. The others' mean misses were: HISS 0.36 eV (17%), r²SCAN 0.39 eV (18%). At the Si and Ge of a channel, its barriers counted from H₂ in the gas were on average 0.33 eV too low (21%), and its energies to free an H atom 0.48 eV too high (18%). Some of the measured barriers count from H₂ dissolved in the oxide, which could move that first error by 0.1 eV (6%) either way. Those are all in Si, SiGe, SiC or SiO₂, and no other material's, passivant's or step's energy was checked. In 162 cases drawn at random, a wider search from another seed found a top over 0.1 eV lower in r²SCAN for 11, by up to 1.05 eV (65% of its barrier). In 124 cases, VASP's r²SCAN barrier on the same structures differed by 0.01 eV on average (0.9%). A site alone was relaxed once from the clean stack's structure, with no search for lower forms. ", "conventions": "The reaction energy is the end's less the start's. Each is this route's own local minimum, with the reactants or the products side by side, and their lowest form can lie well under it. Atoms keep their numbers in the clean stack, but for added ones and the site's own H, which follow those, and z runs across the layers. Each near atom is given in one periodic image, so a bond may cross the cell's edge. An IAO charge is an atom's charge in our DFT code's intrinsic atomic orbitals.", "bonds_in_HSE06": {"broken": ["Ga14–O214", "In25–In30", "H246–H247"], "formed": ["Ga14–H247", "In25–O202", "In25–H246", "In30–H246", "Zn48–O214", "Zn56–H247"]}, "barrier_eV": {"HSE06": 0.71, "HISS": 0.82, "r²SCAN": 0.62, "r²SCAN+rVV10": 0.63, "RPBE": 0.6}, "reverse_barrier_eV": {"HSE06": 0.92, "HISS": 1.19, "r²SCAN": 0.84, "r²SCAN+rVV10": 0.83, "RPBE": 0.51}, "reaction_energy_eV": {"HSE06": -0.21, "HISS": -0.37, "r²SCAN": -0.22, "r²SCAN+rVV10": -0.2, "RPBE": 0.09}, "eV over the neutral site alone and H₂ in the gas": {"start": {"HSE06": 0.74, "HISS": 0.74, "r²SCAN": 0.85, "r²SCAN+rVV10": 0.78, "RPBE": 0.97}, "top": {"HSE06": 1.45, "HISS": 1.56, "r²SCAN": 1.47, "r²SCAN+rVV10": 1.41, "RPBE": 1.58}, "end": {"HSE06": 0.53, "HISS": 0.37, "r²SCAN": 0.63, "r²SCAN+rVV10": 0.57, "RPBE": 1.07}}, "agreement_of_the_functionals": {"spread_of_the_barrier": "0.22 eV, or 31% of HSE06's barrier", "all_give_the_reaction_energy_one_sign": false}, "paths": {"HSE06": {"distance_along_it_angstrom": [0.0, 1.03, 2.16, 3.3, 4.27, 5.08, 5.59], "uncorrected_energy_eV": [0.0, 0.08, 0.4, 0.71, -0.07, -0.19, -0.21], "lengths_angstrom": {"Ga14–O214": [1.92, 1.97, 3.0, 3.47, 3.66, 3.64, 3.66], "Ga14–H247": [2.76, 2.84, 2.28, 1.71, 1.57, 1.63, 1.64], "In25–In30": [2.73, 2.72, 2.74, 2.89, 3.23, 3.26, 3.25], "In25–O202": [2.7, 2.63, 2.51, 2.28, 2.18, 2.18, 2.18], "In25–H246": [3.49, 3.18, 2.81, 2.25, 1.89, 1.91, 1.92], "In30–H246": [2.67, 2.68, 2.54, 2.1, 1.79, 1.81, 1.82], "Zn48–O214": [3.11, 2.85, 2.04, 2.0, 1.99, 1.99, 1.98], "Zn56–H247": [2.22, 2.19, 2.4, 2.67, 2.33, 1.96, 1.89], "H246–H247": [0.75, 0.75, 0.76, 0.95, 1.88, 2.06, 2.11]}}, "r²SCAN": {"distance_along_it_angstrom": [0.0, 1.02, 2.07, 3.17, 3.97, 4.65, 5.4], "uncorrected_energy_eV": [0.0, 0.07, 0.39, 0.62, -0.01, -0.17, -0.22], "lengths_angstrom": {"Ga14–O214": [1.93, 1.98, 2.86, 3.41, 3.58, 3.61, 3.63], "Ga14–H247": [2.75, 2.86, 2.33, 1.73, 1.56, 1.62, 1.64], "In25–In30": [2.74, 2.73, 2.75, 2.89, 3.15, 3.25, 3.25], "In25–O202": [2.67, 2.59, 2.47, 2.28, 2.21, 2.2, 2.19], "In25–H246": [3.52, 3.15, 2.8, 2.29, 1.92, 1.9, 1.92], "In30–H246": [2.7, 2.66, 2.52, 2.11, 1.81, 1.82, 1.82], "Zn48–O214": [3.05, 2.81, 2.06, 2.0, 1.99, 1.98, 1.98], "Zn56–H247": [2.22, 2.14, 2.28, 2.59, 2.36, 1.94, 1.85], "H246–H247": [0.75, 0.75, 0.76, 0.93, 1.74, 2.07, 2.13]}}}, "hydrogen's_vibrations_in_r²SCAN": {"moving_atoms_with_all_others_held": ["H246", "H247"], "harmonic_modes_per_cm": {"start": [236, 374, 488, 581, 673, 4290], "top": [385, 510, 849, 1008, 1364, 1822], "end": [612, 652, 976, 1142, 1480, 1627], "H₂ in the gas": [4437]}, "note": "The top's unstable mode needs atoms that are held here, so it isn't among these, and the top's zero-point term keeps a mode too many.", "zero_point_energy_to_add_eV": {"barrier": {"H": -0.044, "D": -0.031}, "top_over_H₂_in_the_gas": {"H": 0.09, "D": 0.07}, "reverse_barrier": {"H": -0.034, "D": -0.024}, "reaction_energy": {"H": -0.009, "D": -0.007}}}, "rates": {"about": "Estimates as (kT/h) exp(−barrier/kT), with any zero-point term above, and with no entropy or tunnelling. They are for atoms that already lie as at that end, so the supply of a reactant isn't in them. A barrier under 0.15 eV has none, nor has a path with no top between its ends, or an end that is held or that lies over a dip. The isotope ratio is from the harmonic partition functions of the modes above. An error of 0.1 eV is a factor of 18 at 125 °C, and of 6 at 400 °C.", "forward at 125 °C": {"log10_per_second": {"HSE06": 4.5, "HISS": 3.1, "r²SCAN": 5.6, "r²SCAN+rVV10": 5.5, "RPBE": 5.9}, "spread_in_decades": 2.8, "rate_over_that_with_D_for_every_moving_H": 2.0}, "forward at 400 °C": {"log10_per_second": {"HSE06": 8.2, "HISS": 7.3, "r²SCAN": 8.8, "r²SCAN+rVV10": 8.8, "RPBE": 9.0}, "spread_in_decades": 1.7, "rate_over_that_with_D_for_every_moving_H": 1.6}, "reverse at 125 °C": {"log10_per_second": {"HSE06": 1.7, "HISS": -1.7, "r²SCAN": 2.7, "r²SCAN+rVV10": 2.8, "RPBE": 6.9}, "spread_in_decades": 8.6, "rate_over_that_with_D_for_every_moving_H": 1.2}, "reverse at 400 °C": {"log10_per_second": {"HSE06": 6.5, "HISS": 4.5, "r²SCAN": 7.1, "r²SCAN+rVV10": 7.2, "RPBE": 9.6}, "spread_in_decades": 5.1, "rate_over_that_with_D_for_every_moving_H": 1.1}}, "electrons_in_HSE06": {"gap of amorphous InGaZnO₄, eV": 2.62, "start": {"iao_charges": {"H246": 0.0, "H247": 0.03, "Ga14": 1.08, "In25": 0.79, "In30": 0.91}, "localised orbitals over the valence edge of amorphous InGaZnO₄": [{"eV": 1.4, "spin": "both", "filling": 1.0, "largest_shares": {"In25": 0.23, "In30": 0.2, "O184": 0.09, "O127": 0.07}}]}, "top": {"iao_charges": {"H246": 0.04, "H247": -0.13, "Ga14": 0.97, "In25": 0.95, "In30": 0.96}, "localised orbitals over the valence edge of amorphous InGaZnO₄": [{"eV": 1.58, "spin": "both", "filling": 1.0, "largest_shares": {"H246": 0.15, "H247": 0.15, "In30": 0.14, "In25": 0.1}}]}, "end": {"iao_charges": {"H246": -0.21, "H247": -0.28, "Ga14": 0.9, "In25": 1.12, "In30": 1.2}, "localised orbitals over the valence edge of amorphous InGaZnO₄": [{"eV": 0.16, "spin": "both", "filling": 1.0, "largest_shares": {"O130": 0.21, "H247": 0.17, "H246": 0.07, "O61": 0.04}}]}}, "ends_in_HSE06": {"start": [{"atom": "H246", "bonds_angstrom": {"H247": 0.748}}, {"atom": "H247", "bonds_angstrom": {"H246": 0.748}}, {"atom": "Ga14", "bonds_angstrom": {"O130": 1.811, "O61": 1.839, "O72": 1.896, "O214": 1.924}, "bond_angles_degrees": [98.9, 101.3, 103.1, 113.2, 113.8, 124.1]}, {"atom": "In25", "bonds_angstrom": {"O83": 2.136, "O188": 2.172, "O203": 2.329, "O184": 2.489, "In30": 2.727}}, {"atom": "In30", "bonds_angstrom": {"O107": 2.002, "O127": 2.048, "O176": 2.318, "In25": 2.727}, "bond_angles_degrees": [87.0, 99.7, 103.9, 110.4, 115.5, 138.9]}], "end": [{"atom": "H246", "bonds_angstrom": {"In30": 1.817, "In25": 1.924}, "bond_angles_degrees": [120.7]}, {"atom": "H247", "bonds_angstrom": {"Ga14": 1.636, "Zn56": 1.889}, "bond_angles_degrees": [106.3]}, {"atom": "Ga14", "bonds_angstrom": {"H247": 1.636, "O130": 1.836, "O61": 1.836, "O72": 1.893}, "bond_angles_degrees": [94.0, 100.9, 101.7, 103.7, 126.4, 134.1]}, {"atom": "In25", "bonds_angstrom": {"H246": 1.924, "O83": 2.106, "O188": 2.126, "O202": 2.177, "O203": 2.247, "O184": 2.269}}, {"atom": "In30", "bonds_angstrom": {"H246": 1.817, "O107": 1.972, "O127": 2.008, "O176": 2.164}, "bond_angles_degrees": [96.4, 98.1, 109.3, 114.3, 116.3, 120.8]}]}, "near_atoms_in_HSE06_angstrom": {"start": {"H247": [-0.11, 0.39, 0.36], "H246": [-0.75, 0.76, 0.27], "Ga14": [0.16, 1.2, -2.26], "O243": [2.01, 0.07, 1.16], "O130": [1.08, 2.15, -1.02], "Zn56": [0.41, 2.47, 0.96], "O61": [-1.64, 0.85, -2.17], "O72": [0.86, -0.54, -2.57], "In30": [-1.98, -1.34, 1.36], "Zn53": [2.52, -1.6, 0.22], "In25": [-0.49, -2.63, -0.52], "O194": [-1.36, 2.34, 1.96], "Si174": [1.67, 0.0, 2.76], "O105": [0.59, 1.17, 3.06], "O83": [1.6, -2.85, -0.92], "O107": [-1.71, -0.15, 2.95], "Si149": [-1.06, 1.27, 3.15], "O176": [-3.43, 0.27, 0.55], "O203": [-1.54, -2.13, -2.53], "Ga11": [-3.21, 1.27, -1.2], "O184": [0.18, -3.45, 1.74], "O202": [-3.05, -3.48, -0.46], "O128": [-1.17, 3.79, -2.83], "O127": [-3.03, -2.93, 2.12], "O188": [-0.48, -4.59, -1.46], "O214": [0.69, 2.03, -3.92], "Si147": [-4.87, 0.18, 1.39], "Ga9": [-1.32, -3.95, -2.97], "Si157": [-3.19, -4.1, 1.05], "Zn52": [-0.22, -5.24, 1.34], "O135": [-4.6, 0.19, 2.99], "Zn48": [2.01, 4.6, -5.07]}, "top, those over 0.1 Å from the start": {"H247": [0.0, 0.0, 0.0], "H246": [-0.57, -0.74, 0.15], "Ga14": [-0.04, 0.75, -1.54], "O61": [-1.78, 0.61, -1.91], "In30": [-2.12, -1.34, 1.45], "In25": [-0.64, -2.89, -0.5], "O194": [-1.37, 2.19, 1.87], "O83": [1.47, -2.89, -0.87], "O107": [-1.74, -0.21, 3.05], "O176": [-3.53, 0.21, 0.61], "Ga11": [-3.31, 1.25, -1.13], "O184": [0.08, -3.48, 1.68], "O202": [-2.81, -3.55, -0.38], "O128": [-1.2, 3.64, -2.84], "O188": [-0.47, -4.73, -1.6], "O214": [1.14, 2.59, -4.23], "Si147": [-4.98, 0.14, 1.43], "Ga9": [-1.26, -3.97, -3.07], "Si157": [-3.15, -4.17, 1.1], "Zn52": [-0.21, -5.35, 1.42], "Zn48": [1.97, 4.3, -4.87]}, "end, those over 0.1 Å from the start": {"H247": [-0.31, 0.66, 0.21], "H246": [-0.92, -1.36, 0.29], "Ga14": [-0.02, 0.75, -1.4], "O130": [1.21, 2.1, -1.23], "Zn56": [0.37, 2.25, 0.96], "O61": [-1.73, 0.66, -2.07], "O72": [0.87, -0.54, -2.46], "In30": [-2.2, -1.29, 1.58], "Zn53": [2.49, -1.66, 0.13], "In25": [-0.51, -3.02, -0.59], "O194": [-1.38, 2.32, 2.1], "Si174": [1.66, -0.1, 2.7], "O83": [1.57, -2.98, -0.93], "O107": [-1.72, -0.16, 3.13], "Si149": [-1.03, 1.24, 3.26], "O176": [-3.51, 0.15, 0.63], "O203": [-1.45, -2.23, -2.47], "O184": [0.1, -3.54, 1.54], "O202": [-2.62, -3.47, -0.32], "O128": [-1.2, 3.59, -2.87], "O127": [-2.91, -3.05, 2.23], "O188": [-0.38, -4.85, -1.67], "O214": [1.15, 2.69, -4.27], "Si147": [-4.97, 0.09, 1.43], "Ga9": [-1.19, -4.04, -3.12], "Si157": [-3.01, -4.16, 1.1], "Zn52": [-0.15, -5.47, 1.27], "O135": [-4.66, 0.1, 3.02], "Zn48": [1.96, 4.4, -4.88]}}, "other_routes_in_r²SCAN": ["Its top lies 0.11 eV over the given one's."], "run_times": ["r²SCAN relaxation in our DFT code (245 atoms): 102 s on 16 vCPUs (AMD EPYC).", "r²SCAN single point with a search for lower states in our DFT code, 5 runs (244 to 246 atoms): 126 to 172 s each on 16 vCPUs (AMD EPYC).", "sketches of the reaction's routes from a model of springs: 3 s on 2 vCPUs (Intel Xeon).", "searches for saddles and their ends with a learned potential, and not DFT (246 atoms): 77 s on one shared H100.", "r²SCAN single point in our DFT code, 2 runs (246 atoms): 39 to 51 s each on 16 vCPUs (AMD EPYC).", "r²SCAN relaxation of a reaction's end in our DFT code, 5 runs (244 to 246 atoms): 107 to 192 s each on 16 vCPUs (AMD EPYC).", "r²SCAN elastic band in our DFT code, 2 runs (246 atoms): 689 to 771 s each on 16 vCPUs (AMD EPYC).", "HSE06 relaxation in our DFT code (245 atoms): 22 s on one H200.", "HSE06 single point with a search for lower states in our DFT code, 3 runs (245 to 246 atoms): 35 to 45 s each on one H200.", "HSE06 relaxation of a reaction's end in our DFT code (246 atoms): 510 s on 16 vCPUs (AMD EPYC).", "HSE06 relaxation of a reaction's end in our DFT code, 2 runs (244 to 246 atoms): 17 to 28 s each on one H200.", "HSE06 elastic band in our DFT code (246 atoms): 111 s on one H200.", "HSE06 single point with a search for lower states in our DFT code, 2 runs (244 to 246 atoms): 35 to 39 s each on one H100.", "HISS single point with a search for lower states in our DFT code, 4 runs (244 to 246 atoms): 55 to 61 s each on one H200.", "HISS single point with a search for lower states in our DFT code (246 atoms): 60 s on one H100.", "RPBE single point with a search for lower states in our DFT code, 5 runs (244 to 246 atoms): 79 to 87 s each on 16 vCPUs (AMD EPYC).", "r²SCAN+rVV10 single point with a search for lower states in our DFT code, 5 runs (244 to 246 atoms): 99 to 111 s each on 16 vCPUs (AMD EPYC).", "r²SCAN displacements of hydrogen in our DFT code, 3 runs (246 atoms): 241 to 257 s each on 16 vCPUs (AMD EPYC)."]}